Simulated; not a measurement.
{"formula": "Li3Pa2USe6", "space_group": "C2/m", "property": "electric field gradients and quadrupole couplings", "method": {"name": "r²SCAN", "program": "dft", "known_error": "In our tests on 74 crystals, none a known magnet or with a U, 83 quadrupole couplings lay typically 10% from the measured ones, but small ones can be far off, and in four salts with nearly degenerate d orbitals Fe's Mössbauer splittings were mostly 1.6 to 3 times too large."}, "notes": ["The gradients are for atoms at rest. Vzz is the tensor's principal value of largest size. A coupling is the size of eQVzz/h, for the isotope's tabulated quadrupole moment Q (Stone, IAEA, INDC(NDS)-0833, 2021). A site's number counts its element's sites in the structure's order.", "Spin–orbit coupling is left out, which can move the gradients at and beside Pa and U. In our tests it moved some heavy elements' by next to nothing, and Bi's in Bi₂Se₃ by over half.", "The gradients are those of the magnetic state, whose order, uneven filling of the orbitals or slight distortion can give a site a gradient or an asymmetry that the structure's symmetry forbids. Where it makes a site's atoms differ, the largest is given. An NQR line leaves out the hyperfine field of that order, which would split it.", "The remaining notes are on the crystal's structure and ground state.", "Few compounds of Pa have been made, so a missing competing phase is likelier than usual.", "A partly filled 5f shell has several states in r²SCAN, and a calculation can end in one that is up to 0.1 eV per atom above the lowest, with another gap and another ranking of the magnetic orders.", "The ground state's moments on protactinium and uranium are the spins alone, without the orbital moments that spin–orbit coupling brings. The real moments on protactinium and uranium, and their order, may be quite different, or they may vanish.", "r²SCAN puts the filled 5f levels of protactinium and uranium too high and the empty ones too low, which can close a gap.", "r²SCAN can give a metal moments that are too large, or that the real one lacks, and can choose the wrong order."], "caution": "Some of these results are doubtful; see the notes after them.", "values": {"sites": {"Li1": {"Vzz_1e21_V_per_m2": -0.02}, "Li2": {"Vzz_1e21_V_per_m2": 0.03}, "Pa": {"Vzz_1e21_V_per_m2": null}, "U": {"Vzz_1e21_V_per_m2": null}, "Se1": {"Vzz_1e21_V_per_m2": -1.17, "asymmetry": 0.26}, "Se2": {"Vzz_1e21_V_per_m2": -0.75, "asymmetry": 0.02}, "Se3": {"Vzz_1e21_V_per_m2": 1.63, "asymmetry": 0.55}}}, "structure": {"cell": {"a": 17.888, "b": 4.015, "c": 8.191, "beta": 104.34}, "sites": [["Li", "2a", 0, 0, 0], ["Li", "4i", 0.3318, 0, 0.6626], ["Pa", "4i", 0.3238, 0, 0.1447], ["U", "2c", 0, 0, 0.5], ["Se", "4i", 0.1577, 0, 0.1033], ["Se", "4i", 0.169, 0, 0.5886], ["Se", "4i", 0.5056, 0, 0.7606]], "relaxed_in": "r²SCAN", "starting_structure": "a calculated one from the Alexandria database"}, "ground_state": {"method": "r²SCAN", "program": "dft", "energy_above_hull_meV_per_atom": 29, "magnetic_order": "antiferromagnetic", "kind_of_order_is_decided_in_this_method": false}, "notes_on_the_results": {"notes": ["In 10²¹ V/m², Vzz comes out as +7.16 (asymmetry 0.48) at Pa and +5.64 (asymmetry 0.69) at U. That isn't given as a value, since the f shell may be partly filled, and this calculation can't be relied on for which of its orbitals are filled.", "At Se1, Se2 and Se3, a coarser mesh of k-points may change the gradient by up to a quarter, or by 0.04 × 10²¹ V/m² where it is small.", "At Li1 the asymmetry comes out as 0.22, with Vzz towards a neighbouring Se, and 7Li's coupling and highest NQR line as 0.023 and 0.012 MHz. Only Vzz is given as a value, and it shows only that the gradient is near zero, since in a metal so small a one may be mostly the k-mesh's noise.", "At Li2 the asymmetry comes out as 0.40, with Vzz along a (towards a neighbouring Se), and 7Li's coupling and highest NQR line as 0.028 and 0.014 MHz. Only Vzz is given as a value, and it shows only that the gradient is near zero, since in a metal so small a one may be mostly the k-mesh's noise.", "The remaining notes are on the crystal's structure and ground state.", "The magnetic order is undecided, since the lowest states are too close to rank with confidence."]}, "run_times": {"this_property": ["r²SCAN single point with electric field gradients, 2 runs (24 atoms, spin-polarised): 94 s (144 k-points) and 12 min (400 k-points) on 16 vCPUs."]}}